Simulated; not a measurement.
{"fragment": "CH3N(CH3)CH2CH2NCH2", "formula": "C5H12N2", "face": "Ni₂Al₃(10-11)", "about": "Part of a network of reactions for the thermal atomic layer deposition of Ni2Al3 on itself. The slab was cut from the crystal at rev-vdW-DF2's lattice (a = 4.023, c = 4.895 Å), and is 8.5 Å thick, with its lowest 56% of atoms held and Al outermost. In rev-vdW-DF2 it had the lowest surface energy of 27 endings of 9 low-index faces that aren't polar, each in its smallest cell, at chemical potentials midway between those of the film's equilibria with its two neighbouring solids. In rev-vdW-DF2's tests of this slab with Cl, CO and an adatom, a finer k-mesh than the energies' moved an energy of adsorption by up to 0.01 eV (0.9%), a wider cell (where the site was the same) by 0.01 eV (0.9%), and more held layers by 0.04 eV (2.9%), where the percentages are of those energies' mean size.", "method": "Plane-wave PAW DFT. rev-vdW-DF2 made the structures and vibrations, from starts that learned potentials proposed, and r²SCAN+rVV10, optB88-vdW and RPBE are single points on those structures. optB88-vdW is close kin to rev-vdW-DF2, so their agreement shows little, and RPBE has no dispersion, so it binds large fragments too weakly. A star marks what is adsorbed. Each fragment is alone in its cell on a clean face, where a film that grows is crowded and rough. Energies are electronic, with no zero-point energy unless they say so. The slab is Al60Ni30, with its lowest 50 atoms held, in a cell of 1.21 nm² by 25 Å, with a dipole correction. Its k-mesh is 2×2 shifted for structures and 3×3 for energies, which are extrapolated from a Gaussian smearing of 0.2 eV. Each energy had a search for lower electronic states. rev-vdW-DF2's also tested for a magnet, and the other methods have spin only where it found one. Free molecules and solids were relaxed in rev-vdW-DF2 too, in cells and meshes of their own, and each method has one cutoff for them and the slab. Atoms count as bonded within 1.22 times the sum of their covalent radii plus 0.1 Å, and hollows of different stacking aren't told apart. Wavenumbers are with the slab held still, so by the reduced mass the stretch of a bond to one of its atoms is too low, by up to about half where that atom is much the lighter.", "search": "The learned potential PET-MAD relaxed 112 starts, which were made by docking it at random sites. It then tried 96 changes to the lowest. Another learned potential relaxed 144 more starts. DFT relaxed 5 of the proposed structures.", "known_errors": ["Against 9 binding energies of H, O and small molecules on Ru, Rh and Ir, derived from measurements, the mean absolute error was 0.33 eV (29% of the mean size) in rev-vdW-DF2, 0.49 (43%) in r²SCAN+rVV10, 0.33 (29%) in optB88-vdW and 0.29 (25%) in RPBE. In rev-vdW-DF2, all of them were too strong. RPBE's error is mostly that of NH₃ and two alkanes, which it binds too weakly or not at all. In rev-vdW-DF2, 7 differences between them of over 0.2 eV (0.61 on average) were 25% off, and 100% had the right sign. So rev-vdW-DF2 missed our pass mark (0.2 eV and 25%, with differences under 50% off and 85% right in sign). Trends between faces are barely tested. No measured case had a halogen, a precursor or a large ligand, or was on Mo or a compound.", "A random 75 early fragments were searched again, about three times as hard and from another seed. In rev-vdW-DF2 that found a state over 0.1 eV lower (3% of a mean formation energy) in 6 of them, by at most 0.8 eV. The larger ones among them had had about 50 to 65 starts on PET-MAD, where later ones have 112."], "adsorption_energy_eV": {"reaction": "CH3N(CH3)CH2CH2NCH2(g) → CH3N(CH3)CH2CH2NCH2*", "rev-vdW-DF2": -3.15, "r²SCAN+rVV10": -3.34, "optB88-vdW": -3.25, "RPBE": -1.72, "range": "1.62 eV, 57% of their mean size (0.19 eV without RPBE)", "signs": "agree"}, "formation_energy_eV": {"reaction": "5 CH4(g) + 2 NH3(g) → CH3N(CH3)CH2CH2NCH2* + 7 H2(g)", "rev-vdW-DF2": 3.05, "r²SCAN+rVV10": 3.64, "optB88-vdW": 2.87, "RPBE": 5.49, "range": "2.62 eV, 70% of their mean size (0.77 eV without RPBE)", "signs": "agree"}, "desorption": {"about": "Whole, by detailed balance with an ideal gas, assuming that every collision sticks with no barrier, on 15 sites a nm². It may react sooner. The adsorbate's atoms vibrate harmonically on a rigid slab, with imaginary modes and those under 50 cm⁻¹ raised to that, which understates the entropy of what is loosely bound.", "°C": [200, 300, 400], "rev-vdW-DF2_zero_point_change_on_adsorbing_eV": 0.05, "free_energy_of_adsorption_at_10_Pa_eV": {"rev-vdW-DF2": [-1.55, -1.22, -0.9], "r²SCAN+rVV10": [-1.74, -1.42, -1.09], "optB88-vdW": [-1.64, -1.32, -1.0], "RPBE": [-0.12, 0.21, 0.53]}, "log10_rate_constant_per_s": {"rev-vdW-DF2": [-12.6, -6.9, -2.9], "r²SCAN+rVV10": [-14.7, -8.6, -4.4], "optB88-vdW": [-13.6, -7.7, -3.6], "RPBE": [2.7, 5.7, 7.8], "range": [17.4, 14.3, 12.2], "range_without_RPBE": [2.1, 1.7, 1.5]}}, "in_rev-vdW-DF2": {"bonded": "C to 1 Al; N to 2 Al; N to 1 Al", "bonds_to_the_slab_Å": {"C1–Al(s)": [2.1], "N4–Al(s)": [1.98, 2.09], "N11–Al(s)": [2.24]}, "own_bonds_Å": {"C1–N4": 1.51, "N4–C5": 1.49, "C5–C8": 1.54, "C8–N11": 1.51, "N11–C12": 1.49, "N11–C16": 1.49}, "bader_charge_e": -1.7, "bader_charges_e": {"C1": -0.34, "N4": -1.44, "C5": 0.3, "C8": 0.26, "N11": -1.08, "C12": 0.27, "C16": 0.28}, "work_function_eV": {"clean": 3.87, "with_it": 2.94}, "largest_move_of_a_slab_atom_Å": 0.36, "wavenumbers_cm-1": "70 105 115 163 178 200 219 282 284 316 322 342 405 440 465 529 550 638 752 822 871 934 966 1002 1012 1044 1076 1120 1134 1149 1157 1203 1246 1300 1331 1356 1383 1399 1405 1414 1421 1427 1429 1438 1451 2857 2876 2897 2900 2900 2903 2920 2958 2970 2999 3010 3031", "poses_and_their_eV_above_it_on_the_structures_mesh": [["C to 1 Al; N to 2 Al; N to 1 Al", 0.0], ["C to 1 Al; N to 2 Al; N to 1 Al", 0.1], ["C to 1 Al; N to 2 Al; N to 1 Al", 0.21]], "structure_Å": "C1 0.00 0.00 1.95; H2 0.32 0.87 2.56; H3 0.12 -0.90 2.59; N4 -1.46 0.13 1.59; C5 -2.36 0.00 2.77; H6 -2.88 -0.98 2.75; H7 -1.73 -0.02 3.67; C8 -3.37 1.14 2.98; H9 -3.49 1.29 4.07; H10 -2.95 2.08 2.56; N11 -4.76 0.99 2.43; C12 -5.50 2.21 2.85; H13 -5.00 3.10 2.44; H14 -5.52 2.29 3.95; H15 -6.53 2.17 2.47; C16 -5.43 -0.16 3.09; H17 -5.36 -0.05 4.19; H18 -4.96 -1.11 2.78; H19 -6.48 -0.19 2.78; Al(s) 1.15 -0.23 0.22; Al(s) -1.63 -1.12 0.06; Al(s) -1.99 1.56 0.17; Al(s) -5.01 0.81 0.21"}, "run_times": ["a search for a fragment's poses with the learned potential PET-MAD (109 atoms): 836 s on 16 vCPUs (AMD EPYC).", "relaxations with a learned potential, and not DFT (109 atoms): 34 s on one shared H100.", "rev-vdW-DF2 relaxation of a slab, 6 runs (90 to 109 atoms): 31 to 306 s each on 16 vCPUs (AMD EPYC, Intel Xeon).", "rev-vdW-DF2 single point on a slab, with a search for lower electronic states, 3 runs (90 to 109 atoms): 43 to 650 s each on 16 vCPUs (AMD EPYC, Intel Xeon).", "r²SCAN+rVV10 single point on a slab, with a search for lower electronic states, 2 runs (90 to 109 atoms): 135 to 264 s each on 16 vCPUs (AMD EPYC, Intel Xeon).", "optB88-vdW single point on a slab, with a search for lower electronic states, 2 runs (90 to 109 atoms): 32 to 109 s each on 16 vCPUs (AMD EPYC, Intel Xeon).", "RPBE single point on a slab, with a search for lower electronic states, 2 runs (90 to 109 atoms): 40 to 42 s each on 16 vCPUs (AMD EPYC).", "rev-vdW-DF2 force constants of an adsorbate by finite differences in the DFT code, 4 runs (109 atoms): 325 to 1,142 s each on 16 vCPUs (AMD EPYC, Intel Xeon)."]}